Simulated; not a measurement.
{"formula": "Ga7AlAs8", "space_group": "F-43m", "property": "a dopant's or impurity's charge states, levels and formation energy", "of": {"defect": "interstitial C"}, "series": ["Guests between the atoms in Ga7AlAs8 (F-43m)", "C between the atoms in different crystals"], "results": {"r²SCAN": {"method": {"name": "r²SCAN supercell at one k-point, searched from several starting structures in PBEsol, corrected for its size, and set against HSE06's band edges, with the energies of the states that are stable or nearly so from a larger supercell of 128 atoms at four k-points", "program": "VASP 6.6.1 for the supercells and the alignment of the band edges, and our DFT code for the host's permittivities, gap in HSE06 and competing phases, with our own scripts for the search, the relaxations and the size correction", "known_error": "As it's run here, against 10 measured levels of interstitials (all in Si or Ge), this method was 0.08 eV off on average, or 7% of the gap (18% at worst), where guessing mid-gap is 27% off. Any that it didn't find in the gap (2) count as at its edge. That passed our mark. The tests of the method as it's run here weren't blind: the calculation, and our rules for which values count, were refined after results on those cases had been seen, though nothing was fitted to them. Formation energies were checked only for 8 interstitial 3d metals in Si, and were 0.43 eV (16%) from measured ones on average, and mostly too low.", "formation_energies": "They are VASP's, all raised by 0.01 eV, which is our DFT code's difference from it on single points at a charge of 0, each with its own elements. That is because VASP's PAW files here are lighter."}, "values": {"host_band_gap_in_HSE06_eV": 1.48, "stable_charges": [1, 0, -1], "transition_levels": [{"charges": "+1/0", "above_valence_band_eV": 0.28, "below_conduction_band_eV": 1.21}, {"charges": "0/-1", "above_valence_band_eV": 0.98, "below_conduction_band_eV": 0.51}], "formation_energy_with_fermi_level_at_valence_band_top_eV": {"+2": 4.49, "+1": 4.34, "0": 4.62, "-1": 5.59, "-2": 7.31}, "formation_energy_with_fermi_level_in_mid_gap_eV": 4.62, "growth_for_these_energies": {"favours_the_defect": "most", "chemical_potentials_from_elements_at_0_K_eV": {"C": 0.0}, "in_equilibrium_with": ["elemental C"]}, "unpaired_electrons": {"+1": 1, "0": 2, "-1": 1}, "capture_of_a_carrier": {"check_of_the_relaxation_energy": {"method": "r²SCAN in VASP, on its own structures, corrected for each cell's size", "in_the_first_supercell_at_one_k_point_eV": 0.34, "in_128_atoms_with_four_k_points_eV": 0.37}, "charge_before": -1, "captures": "hole", "zero_phonon_line_eV": 0.98, "relaxation_energy_eV": 0.34, "mean_phonon_energy_meV": 33, "huang_rhys_factor": 10.1, "classical_barrier_to_nonradiative_capture_eV": 0.31, "emission_peak_if_radiative_eV": 0.64, "emission_width_at_300_K_eV": 0.33}}, "bader_charges": {"method": "Bader's partition of r²SCAN's density in our DFT code, on VASP's structures and spins, in units of e. They are usually much smaller than formal charges.", "by_the_cell's_charge": {"+1": {"guest": -1.45, "nearest_neighbours": [{"element": "Ga", "count": 1, "mean_charge": 0.93, "in_the_perfect_crystal": 0.77}, {"element": "Al", "count": 1, "mean_charge": 2.2, "in_the_perfect_crystal": 2.11}, {"element": "As", "count": 1, "mean_charge": 0.19, "in_the_perfect_crystal": -1.11}]}, "0": {"guest": -1.49, "nearest_neighbours": [{"element": "Ga", "count": 1, "mean_charge": 0.95, "in_the_perfect_crystal": 0.77}, {"element": "Al", "count": 1, "mean_charge": 2.21, "in_the_perfect_crystal": 2.11}, {"element": "As", "count": 1, "mean_charge": -0.05, "in_the_perfect_crystal": -1.11}]}, "−1": {"guest": -1.49, "nearest_neighbours": [{"element": "Ga", "count": 1, "mean_charge": 0.94, "in_the_perfect_crystal": 0.77}, {"element": "Al", "count": 1, "mean_charge": 2.22, "in_the_perfect_crystal": 2.1}, {"element": "As", "count": 1, "mean_charge": -0.32, "in_the_perfect_crystal": -1.11}]}}}, "second_code": {"method": "Our DFT code repeated the stable states in r²SCAN as single points on VASP's structures and spins, with its own PAW files and its own energies of the elements. It then searched each for a lower electronic state, with the spin free and the atoms held. The structures, the band edges, any change in a larger supercell and any hydrogen-like estimate are taken from the first calculation, so those aren't checked.", "levels_above_valence_band": {"(+1/0)": {"VASP_eV": 0.28, "dft_eV": 0.28, "difference_as_percent_of_the_gap": 0.2}, "(0/−1)": {"VASP_eV": 0.98, "dft_eV": 0.97, "difference_as_percent_of_the_gap": -0.1}}, "formation_energy_from_the_elements_in_mid_gap": {"VASP_eV": 4.61, "dft_eV": 4.62, "difference_as_percent": 0.2}, "search_by_charge": {"+1": "It found no state more than 0.05 eV lower.", "0": "It found no state more than 0.05 eV lower.", "−1": "It found no state more than 0.05 eV lower."}}}, "HSE06": {"method": {"name": "HSE06 supercell at one k-point, with the atoms relaxed from where r²SCAN left them after a search in PBEsol, and corrected for its size, with r²SCAN's changes of energy in a larger supercell of 128 atoms at four k-points", "program": "Our DFT code, after the semilocal runs in VASP 6.6.1, with our own scripts for the search, the relaxations and the size correction", "known_error": "As it's run here, against 9 measured levels of interstitials (all in Si or Ge), this method was 0.13 eV off on average, or 12% of the gap (28% at worst), where guessing mid-gap is 26% off. Any that it didn't find in the gap (2) count as at its edge. That missed our pass mark, since it lacked over a fifth of the levels. It gave no value for 1 more. The tests of the method as it's run here weren't blind: the calculation, and our rules for which values count, were refined after results on those cases had been seen, though nothing was fitted to them."}, "values": {"host_band_gap_eV": 1.48, "stable_charges": [1, 0, -1], "transition_levels": [{"charges": "+1/0", "above_valence_band_eV": 0.28, "below_conduction_band_eV": 1.2}, {"charges": "0/-1", "above_valence_band_eV": 1.01, "below_conduction_band_eV": 0.48}], "capture_of_a_carrier": {"check_of_the_relaxation_energy": {"method": "r²SCAN in VASP, on its own structures, corrected for each cell's size", "in_the_first_supercell_at_one_k_point_eV": 0.34, "in_128_atoms_with_four_k_points_eV": 0.37}, "charge_before": -1, "captures": "hole", "zero_phonon_line_eV": 1.01, "relaxation_energy_eV": 0.38, "mean_phonon_energy_meV": 38, "huang_rhys_factor": 10.1, "classical_barrier_to_nonradiative_capture_eV": 0.26, "emission_peak_if_radiative_eV": 0.63, "emission_width_at_300_K_eV": 0.36}}}, "DD-RSH-CAM": {"method": {"name": "DD-RSH-CAM supercell at one k-point, with the atoms relaxed from where r²SCAN left them after a search in PBEsol, and corrected for its size, with r²SCAN's changes of energy in a larger supercell of 128 atoms at four k-points", "program": "Our DFT code, after the semilocal runs in VASP 6.6.1, with our own scripts for the search, the relaxations and the size correction", "known_error": "As it's run here, against 9 measured levels of interstitials (all in Si or Ge), this method was 0.23 eV off on average, or 20% of the gap (54% at worst), and mostly too high, where guessing mid-gap is 26% off. Any that it didn't find in the gap (2) count as at its edge. That missed our pass mark, since it lacked over a fifth of the levels. It gave no value for 1 more. The tests of the method as it's run here weren't blind: the calculation, and our rules for which values count, were refined after results on those cases had been seen, though nothing was fitted to them."}, "values": {"host_band_gap_eV": 1.71, "stable_charges": [1, 0, -1, -2], "transition_levels": [{"charges": "+1/0", "above_valence_band_eV": 0.34, "below_conduction_band_eV": 1.37}, {"charges": "0/-1", "above_valence_band_eV": 1.05, "below_conduction_band_eV": 0.66}, {"charges": "-1/-2", "above_valence_band_eV": 1.61, "below_conduction_band_eV": 0.1}], "capture_of_a_carrier": {"check_of_the_relaxation_energy": {"method": "r²SCAN in VASP, on its own structures, corrected for each cell's size", "in_the_first_supercell_at_one_k_point_eV": 0.34, "in_128_atoms_with_four_k_points_eV": 0.37}, "charge_before": -1, "captures": "hole", "zero_phonon_line_eV": 1.05, "relaxation_energy_eV": 0.37, "mean_phonon_energy_meV": 38, "huang_rhys_factor": 9.6, "classical_barrier_to_nonradiative_capture_eV": 0.32, "emission_peak_if_radiative_eV": 0.68, "emission_width_at_300_K_eV": 0.35}}}}, "agreement": "The functionals r²SCAN, HSE06 and DD-RSH-CAM agree that this defect can turn positive (a donor level) or negative (an acceptor level), but not on its charges: in r²SCAN and HSE06 it is stable at a charge of +1, 0 and −1; in DD-RSH-CAM at +1, 0, −1 and −2. A level counts here however deep it is, and needn't dope the crystal. Of the levels that can be compared, (0/−1) differs most: r²SCAN, HSE06 and DD-RSH-CAM put it 66%, 68% and 61% of the way up their gaps, and differ by 7% of the gap. These results aren't independent: the hybrids start from r²SCAN's structures and spins, or from each other's, and try no other charge, and r²SCAN takes HSE06's band edges.", "formation_energy_from_the_elements_in_mid_gap": {"about": "The guest comes from its element at 0 K, and any atom that it replaces returns to its own, so no compound limits their chemical potentials. The Fermi level is in the middle of HSE06's gap, and each method has its own lowest charge there. The elements have r²SCAN's structures and magnetic orders in each method, but for weak moments and moves worth under 0.05 eV, and any change that r²SCAN found in a larger supercell is added in each. Unless it's noted otherwise, the r²SCAN and rev-vdW-DF2 values are VASP's, shifted by our DFT code's difference from it on single points in r²SCAN. The HSE06 value comes from the same code and supercells as its levels, with no dispersion forces. The rev-vdW-DF2 value comes from single points in VASP on r²SCAN's structures and spins, at each charge within 0.5 eV of the lowest in r²SCAN. HSE06's and rev-vdW-DF2's formation energies haven't been checked against measurements.", "r²SCAN": {"program": "VASP, shifted towards our DFT code", "charge": 0, "energy_eV": 4.62}, "HSE06": {"program": "our DFT code", "charge": 0, "energy_eV": 4.87, "by_charge_with_fermi_level_at_valence_band_top_eV": {"+1": 4.58, "0": 4.87, "−1": 5.87}}, "rev-vdW-DF2": {"program": "VASP, shifted towards our DFT code", "charge": 0, "energy_eV": 4.63}, "agreement": {"on_the_sign": "they agree", "spread_eV": 0.25, "spread_as_percent_of_the_mean_size": 5}}, "explaining_quantities": {"about": "These are for the first supercell, and the charges that came out stable, except those whose energy is only an estimate. Each functional relaxes from the last one's structure, and stops once it's predicted to gain under 8 meV more (16 in r²SCAN, after its first step), so distances may be a few hundredths of an Å off its own minimum, or still the last one's. One k-point can split bonds that should be equal, by as much as 6% for a soft centre in a narrow gap, and so a splitting of that size doesn't show a real distortion. A guest's move off its site may be false too. Orbitals are Kohn–Sham ones at the supercell's one k-point, which misses the band edges, and count from that functional's own valence-band top with no correction for the cell's charge, so they aren't transition levels. The nearest atoms needn't all be bonded.", "host_band_edges_on_r²SCAN's_structure_with_the_mean_potentials_aligned": {"r²SCAN": {"valence_band_top_eV": 0.0, "conduction_band_bottom_eV": 1.06}, "HSE06": {"valence_band_top_eV": -0.17, "conduction_band_bottom_eV": 1.31}}, "host_static_permittivity_in_r²SCAN_principal_values": [13.1, 13.1, 13.1], "r²SCAN": {"moments_and_shares": "within VASP's atomic spheres", "by_charge": {"+1": {"nearest_atoms_Å": {"As": [1.8, 3.44], "Al": [1.96], "Ga": [2.02]}, "largest_move_of_a_host_atom_Å": 0.81, "the_cell's_moment_μB": 1, "moment_on_the_guest_μB": 0.37, "highest_filled_orbital": {"eV": -0.22, "percent_on_the_guest": 17}, "lowest_empty_orbital": {"eV": 0.35, "percent_on_the_guest": 10}}, "0": {"nearest_atoms_Å": {"As": [1.84, 3.37], "Al": [1.94], "Ga": [1.95]}, "largest_move_of_a_host_atom_Å": 0.83, "the_cell's_moment_μB": 2, "moment_on_the_guest_μB": 0.43, "highest_filled_orbital": {"eV": 0.08, "percent_on_the_guest": 8}, "lowest_empty_orbital": {"eV": 0.95, "percent_on_the_guest": 8}}, "-1": {"nearest_atoms_Å": {"As": [1.91], "Ga": [1.92, 3.32], "Al": [1.93]}, "largest_move_of_a_host_atom_Å": 0.94, "the_cell's_moment_μB": 1, "moment_on_the_guest_μB": 0.37, "highest_filled_orbital": {"eV": 0.38, "percent_on_the_guest": 10}, "lowest_empty_orbital": {"eV": 1.51, "percent_on_the_guest": 8}}}}, "HSE06": {"moments_and_shares": "Hirshfeld's and Voronoi's, in our DFT code", "by_charge": {"+1": {"nearest_atoms_Å": {"As": [1.79, 3.45], "Al": [1.96], "Ga": [2.02]}, "largest_move_of_a_host_atom_Å": 0.81, "the_cell's_moment_μB": 1, "moment_on_the_guest_μB": 0.55, "highest_filled_orbital": {"eV": -0.25, "percent_on_the_guest": 14}, "lowest_empty_orbital": {"eV": 0.74, "percent_on_the_guest": 10}}, "0": {"nearest_atoms_Å": {"As": [1.84, 3.39], "Al": [1.94], "Ga": [1.95]}, "largest_move_of_a_host_atom_Å": 0.83, "the_cell's_moment_μB": 2, "moment_on_the_guest_μB": 0.64, "highest_filled_orbital": {"eV": 0.04, "percent_on_the_guest": 7}, "lowest_empty_orbital": {"eV": 1.37, "percent_on_the_guest": 8}}, "-1": {"nearest_atoms_Å": {"As": [1.9], "Ga": [1.91, 3.33], "Al": [1.93]}, "largest_move_of_a_host_atom_Å": 0.94, "the_cell's_moment_μB": 1, "moment_on_the_guest_μB": 0.56, "highest_filled_orbital": {"eV": 0.35, "percent_on_the_guest": 10}, "lowest_empty_orbital": {"eV": 1.91, "percent_on_the_guest": 15}}}}, "DD-RSH-CAM": {"moments_and_shares": "Hirshfeld's and Voronoi's, in our DFT code", "by_charge": {"+1": {"nearest_atoms_Å": {"As": [1.79, 3.44], "Al": [1.96], "Ga": [2.02]}, "largest_move_of_a_host_atom_Å": 0.81, "the_cell's_moment_μB": 1, "moment_on_the_guest_μB": 0.56, "highest_filled_orbital": {"eV": -0.25, "percent_on_the_guest": 15}, "lowest_empty_orbital": {"eV": 0.81, "percent_on_the_guest": 10}}, "0": {"nearest_atoms_Å": {"As": [1.84, 3.38], "Al": [1.94], "Ga": [1.95]}, "largest_move_of_a_host_atom_Å": 0.83, "the_cell's_moment_μB": 2, "moment_on_the_guest_μB": 0.65, "highest_filled_orbital": {"eV": 0.08, "percent_on_the_guest": 7}, "lowest_empty_orbital": {"eV": 1.4, "percent_on_the_guest": 8}}, "-1": {"nearest_atoms_Å": {"As": [1.9], "Ga": [1.92, 3.33], "Al": [1.93]}, "largest_move_of_a_host_atom_Å": 0.94, "the_cell's_moment_μB": 1, "moment_on_the_guest_μB": 0.56, "highest_filled_orbital": {"eV": 0.38, "percent_on_the_guest": 10}, "lowest_empty_orbital": {"eV": 2.02, "percent_on_the_guest": 16}}, "-2": {"nearest_atoms_Å": {"Ga": [1.96, 1.99], "As": [1.98], "Al": [1.99]}, "largest_move_of_a_host_atom_Å": 1.39, "the_cell's_moment_μB": 0, "highest_filled_orbital": {"eV": 0.77, "percent_on_the_guest": 8}, "lowest_empty_orbital": {"eV": 2.12, "percent_on_the_guest": 0}}}}}, "structure": {"host": {"relaxed_in": "r²SCAN", "relaxed_by": "our DFT code", "cell": {"a": 11.34}, "sites": [["Ga", "4a", 0, 0, 0], ["Ga", "24g", 0.0002, 0.25, 0.25], ["Al", "4b", 0.5, 0.5, 0.5], ["As", "16e", 0.3751, 0.3751, 0.3751], ["As", "16e", 0.875, 0.875, 0.875]], "starting_structure": "an ordered model of a disordered alloy, made by putting other elements into a structure from the Materials Project or the Crystallography Open Database and relaxing it with the learned potential PET-OMat"}, "defect_in_r²SCAN": {"supercell_vectors_Å": [[0.0, 11.34, 0.0], [-11.34, 0.0, 0.0], [0.0, 0.0, 11.34]], "the_16_nearest_atoms_from_the_guest_by_charge_Å": {"+1": [["As", -0.01, -0.02, 1.8], ["Al", 1.32, -1.31, -0.63], ["Ga", -1.38, 1.33, -0.64], ["As", 0.04, 2.86, -1.9], ["As", -0.03, -2.87, -1.9], ["As", 2.88, 0.04, -1.9], ["As", -2.89, -0.06, -1.91], ["Ga", 1.65, 1.58, 2.67], ["Ga", -1.68, -1.59, 2.65], ["Ga", 1.46, 1.44, -3.31], ["Ga", -1.45, -1.47, -3.31], ["As", 2.72, -2.73, 0.94], ["As", -2.76, 2.73, 0.93], ["As", 2.85, 2.83, 0.97], ["As", -2.86, -2.86, 0.98], ["Ga", 1.4, 4.25, -0.42]], "0": [["As", 0.34, -0.18, 1.8], ["Al", 1.34, -1.27, -0.61], ["Ga", -1.28, 1.36, -0.58], ["As", -2.81, 0.0, -1.87], ["Ga", -1.47, -1.53, 2.69], ["As", 0.04, -2.86, -1.88], ["As", 0.11, 2.9, -1.85], ["As", 2.95, 0.06, -1.85], ["Ga", 1.67, 1.63, 2.7], ["Ga", -1.38, -1.42, -3.26], ["Ga", 1.54, 1.48, -3.26], ["As", -2.67, 2.77, 0.98], ["As", 2.78, -2.69, 0.97], ["As", -2.75, -2.79, 1.04], ["As", 2.93, 2.88, 1.04], ["Ga", -4.18, -1.38, -0.38]], "-1": [["As", -0.37, 0.6, 1.77], ["Ga", 1.36, -1.26, -0.49], ["Al", -1.28, 1.35, -0.55], ["Ga", -1.44, -1.35, 2.67], ["As", 0.01, -2.78, -1.85], ["As", 2.89, 0.11, -1.81], ["As", -2.87, 0.08, -1.86], ["As", 0.04, 2.97, -1.82], ["Ga", 1.57, 1.58, 2.7], ["Ga", -1.42, -1.35, -3.23], ["Ga", 1.47, 1.54, -3.21], ["As", 2.78, -2.64, 1.01], ["As", -2.77, -2.69, 1.07], ["As", -2.75, 2.85, 0.95], ["As", 2.85, 2.94, 1.09], ["Ga", -1.39, -4.14, -0.37]]}}}, "notes": {"on all the methods": ["Charges from +4 to −2 were calculated, in a supercell of 64 atoms whose images lie 11.3 Å apart. There, at one mean-value k-point, away from Γ, VASP relaxed 223 defect structures with PBEsol, and then, with r²SCAN, the best at each charge that the defect held. A relaxation stops, often at its first step in the second functional, once it is predicted to gain under 4 meV more in the first or 8 meV in the second (16 after its first step), and that gain is counted. One that runs out of steps may have up to 50 meV left. The size correction (after Kumagai and Oba) uses a static permittivity of 13.1. Of the structures in PBEsol, 120 began from random places, at charges of +2, +1, 0, −1 and −2, and eight of these came to no usable end. An earlier best structure at each such charge was also relaxed further in PBEsol, towards a tolerance of 0.2 meV. Where PBEsol left other forms near the best there, the lowest few were relaxed in r²SCAN too. Last, seven in PBEsol began from the best structure of a nearby charge. That stage, with its finds carried to nearby charges, lowered the first supercell's own state by 0.15 eV at +1, 0.24 eV at 0 and 0.38 eV at −1.", "Only its likeliest places and some random ones were calculated, so a lower one may have been missed.", "A guest that takes a host atom's site, and leaves that atom between the others, can count as this defect too, but the search often misses such forms. The values aren't compared with those of the two as separate defects, which may cost less.", "Only the nearest neighbours are listed, so longer bonds may be left out.", "Every value leaves out spin–orbit coupling, which in r²SCAN narrows the host's gap by 0.10 eV (10%).", "The host was relaxed with its symmetry kept. On a coarser k-mesh that both codes took, VASP's gap with the supercell's PAW files differs from our DFT code's in HSE06 by −0.015 eV (−1.0%), and in DD-RSH-CAM by −0.066 eV (−3.8%). The conduction-band bottom is set by our DFT code's gap, so depths below it from VASP's cells would change by as much against VASP's own.", "DD-RSH-CAM's share of exact exchange comes from the electronic permittivity in r²SCAN, and wasn't made self-consistent. Fitted to the screening in the random-phase approximation on r²SCAN's bands, its inverse range is 1.20 Å⁻¹.", "The search can still miss a lower structure. In 91 settled defects of a random sample, twelve further random starting structures at each charge that they held lowered the least energy at some Fermi level by over 0.1 eV in 11, in r²SCAN's first supercell. The median of those falls was 0.4 eV (17% of the gap), and the largest 1.9 eV. Counting unstable charges too, 27 of 424 states fell by over 0.1 eV. This record's search had one more round than was tested there, and how often that still misses a structure wasn't measured.", "At a charge of +1, 0 and −1, the search's last stage replaced its earlier state, for a gain of under 0.5 eV. That earlier state could still be the lower in a larger supercell or a hybrid.", "To scale any error here, 0.1 eV is 6.7% of this crystal's gap in HSE06. The tests and other runs of ours that the methods' notes cite mostly used earlier builds of the programs."], "on r²SCAN": ["Aligned by the mean electrostatic potential, HSE06's valence-band top lies 0.17 eV below r²SCAN's, and its conduction-band bottom 0.25 eV above r²SCAN's, whose gap is 1.06 eV with the supercell's settings. Unless it is said below, a deep level stays put while those edges move, so its depth changes by that edge's shift.", "With r²SCAN, VASP also relaxed the states that are stable or nearly so in a larger supercell, of 128 atoms whose images lie 16.0 Å apart, and corrected them likewise. That changed their energies by +0.03 eV at +2, +0.04 eV at +1, +0.02 eV at 0, +0.10 eV at −1 and +0.09 eV at −2. In that cell they and the perfect crystal were last relaxed with four k-points in place of one, which by itself changed their energies by up to 0.16 eV. The results include those changes, while the structures and the relaxation that follows a capture are the first cell's. Any other charge takes the change of the nearest one that was repeated. Counting from the valence-band top, the first cell alone gave (+1/0) at 0.30 eV; (0/−1) at 0.89 eV.", "At a charge of +1, with one unpaired electron and 64% of the atoms' spin on one C, it has 1 As at 1.80 Å, 1 Al at 1.96 Å and 1 Ga at 2.02 Å, and one As atom has moved 0.8 Å away from it. At a charge of 0, with two unpaired electrons and 64% of the atoms' spin on one C and one As, it has 1 As at 1.84 Å, 1 Al at 1.94 Å and 1 Ga at 1.95 Å, and one As atom has moved 0.8 Å away from it. At a charge of −1, with one unpaired electron and 64% of the atoms' spin on one C, it has 1 As at 1.91 Å, 1 Ga at 1.92 Å and 1 Al at 1.93 Å, and one As atom has moved 0.9 Å away from it.", "At a charge of +2 it or the atoms near it can rearrange, but the best such structure that was found misses being stable by 0.15 eV where it comes nearest: it has 2 As at 1.89 Å and 1 Ga at 1.91 Å, and one Ga atom has moved 0.9 Å away from it.", "At a charge of −1 the defect can capture a hole from the valence-band top, which frees 0.98 eV. The atoms then move, by 3.6 amu^½ Å in mass-weighted distance, and give 0.34 eV to phonons, so the emission peaks at 0.64 eV. Of that relaxation, 0.02 eV is the correction for the cell's size, mostly for the ions' polarisation beyond it. The motion and its forces are only those within the cell. By the forces that set off that motion, the phonons' mean energy is 33 meV, and so the Huang–Rhys factor is 10. That makes the band 0.25 eV wide at half its height in the cold, and 0.33 eV at 300 K. The two states' parabolas cross 0.31 eV up, which is the classical barrier to capture without light. Any error in HSE06's gap passes into these energies. Stiff modes rule the phonons' mean energy, so the Huang–Rhys factor is a lower bound. In our tests of an earlier version of this method in GaN, emission peaks were 0.15 to 0.9 eV too low, or 4 to 26% of its gap.", "With the Fermi level at the valence-band top, the formation energy is 6.10 eV at a charge of +4 and 6.21 eV at +3. By these runs those charges are never stable, and in a larger cell the defect may not keep them.", "The chemical potentials rest on energies at 0 K in r²SCAN, by our DFT code, of the elements, the host and any competing phases, each relaxed within its symmetry and searched for lower magnetic states in small cells. Those phases were picked from lists of known and predicted crystals by earlier calculations and learned potentials' estimates, so one may have been missed. Unmeasured cells that seem to be only the host with a little of the guest weren't counted."], "on HSE06": ["Our DFT code then relaxed the perfect cell and eight of the defect's structures in HSE06, on the same lattice. The perfect cell's atoms hardly moved. The valence-band top and the gap of 1.48 eV are HSE06's by our DFT code for the crystal's own cell, whose atoms were relaxed likewise, but on a k-mesh and with its symmetry kept. That hardly changed the gap.", "At each structure's end our DFT code searched for a lower electronic state, with the net spin free. The atoms were held in that search, so it can miss a state that is lower only once they have moved. For the states that count it found none more than 0.03 eV lower.", "With r²SCAN, VASP also relaxed the states that are stable or nearly so in a larger supercell, of 128 atoms whose images lie 16.0 Å apart, and corrected them likewise. That changed their energies by +0.03 eV at +2, +0.04 eV at +1, +0.02 eV at 0, +0.10 eV at −1 and +0.09 eV at −2. In that cell they and the perfect crystal were last relaxed with four k-points in place of one, which by itself changed their energies by up to 0.16 eV. HSE06 wasn't run in that cell, and its energies at those charges are given the same changes. Any other charge takes the change of the nearest one that was repeated.", "As the Fermi level rises through the gap, the defect's charge goes from +1 to 0, then −1. (+1/0) lies 0.28 eV above the valence-band top and 1.20 eV below the conduction-band bottom. (0/−1) lies 1.01 eV above the valence-band top and 0.48 eV below the conduction-band bottom.", "Counting from the valence-band top, the study from r²SCAN's energies, in the same gap, has (+1/0) at 0.28 eV; (0/−1) at 0.98 eV.", "At a charge of +1, with one unpaired electron and 55% of the atoms' spin on one C, it has 1 As at 1.79 Å, 1 Al at 1.96 Å and 1 Ga at 2.02 Å, and one As atom has moved 0.8 Å away from it. At a charge of 0, with two unpaired electrons and 60% of the atoms' spin on one C and one As, it has 1 As at 1.84 Å, 1 Al at 1.94 Å and 1 Ga at 1.95 Å, and one As atom has moved 0.8 Å away from it. At a charge of −1, with one unpaired electron and 56% of the atoms' spin on one C, it has 1 As at 1.90 Å, 1 Ga at 1.91 Å and 1 Al at 1.93 Å, and one As atom has moved 0.9 Å away from it.", "At a charge of +2 it can rearrange, but the best such structure that was found misses being stable by 0.04 eV where it comes nearest: it has 2 As at 1.89 Å and 1 Ga at 1.91 Å, and one Ga atom has moved 0.9 Å away from it.", "The defect's own relaxation in HSE06 gained 0.03 eV at +4, 0.17 eV at +3, 0.01 eV at +2, 0.01 eV at +1, 0.01 eV at 0, 0.01 eV at −1 and 0.01 eV at −2.", "At a charge of −1 the defect can capture a hole from the valence-band top, which frees 1.01 eV. The atoms then move, by 3.7 amu^½ Å in mass-weighted distance, and give 0.38 eV to phonons, so the emission peaks at 0.63 eV. Of that relaxation, 0.02 eV is the correction for the cell's size, mostly for the ions' polarisation beyond it. The motion and its forces are only those within the cell. By the forces that set off that motion, the phonons' mean energy is 38 meV, and so the Huang–Rhys factor is 10. That makes the band 0.28 eV wide at half its height in the cold, and 0.36 eV at 300 K. The two states' parabolas cross 0.26 eV up, which is the classical barrier to capture without light. Any error in HSE06's gap passes into these energies. Stiff modes rule the phonons' mean energy, so the Huang–Rhys factor is a lower bound. This hybrid's light, as it's calculated here, wasn't checked against measurement.", "The search can miss holes that are trapped on separate anions, and the hybrid was given a further start for them only where its notes say so, on one choice of atoms. So a state with several holes may lie lower than any here, by some tenths of an eV or more, which would move or add levels on the valence band's side."], "on DD-RSH-CAM": ["Our DFT code then relaxed the perfect cell and eight of the defect's structures in DD-RSH-CAM, on the same lattice. The perfect cell's atoms moved by up to 0.01 Å, which gained 0.00 eV, and the defect's structures were given the same moves beforehand. The valence-band top and the gap of 1.71 eV are DD-RSH-CAM's by our DFT code for the crystal's own cell, whose atoms were relaxed likewise, but on a k-mesh and with its symmetry kept. That hardly changed the gap. DD-RSH-CAM's share of exact exchange falls from 100% at short range to 9% at long range, which is the inverse of the crystal's electronic permittivity, and is half way between at 0.4 Å.", "At each structure's end our DFT code searched for a lower electronic state, with the net spin free. The atoms were held in that search, so it can miss a state that is lower only once they have moved. For the states that count it found none more than 0.03 eV lower.", "With r²SCAN, VASP also relaxed the states that are stable or nearly so in a larger supercell, of 128 atoms whose images lie 16.0 Å apart, and corrected them likewise. That changed their energies by +0.03 eV at +2, +0.04 eV at +1, +0.02 eV at 0, +0.10 eV at −1 and +0.09 eV at −2. In that cell they and the perfect crystal were last relaxed with four k-points in place of one, which by itself changed their energies by up to 0.16 eV. DD-RSH-CAM wasn't run in that cell, and its energies at those charges are given the same changes. Any other charge takes the change of the nearest one that was repeated.", "As the Fermi level rises through the gap, the defect's charge goes from +1 to 0, then −1, then −2. (+1/0) lies 0.34 eV above the valence-band top and 1.37 eV below the conduction-band bottom. (0/−1) lies 1.05 eV above the valence-band top and 0.66 eV below the conduction-band bottom. (−1/−2) lies 1.61 eV above the valence-band top and 0.10 eV below the conduction-band bottom.", "Counting from the valence-band top, the study from r²SCAN's energies, in HSE06's gap of 1.5 eV, has (+1/0) at 0.28 eV; (0/−1) at 0.98 eV. That puts (+1/0) 1.21 eV and (0/−1) 0.51 eV below HSE06's conduction-band bottom.", "At a charge of +1, with one unpaired electron and 56% of the atoms' spin on one C, it has 1 As at 1.79 Å, 1 Al at 1.96 Å and 1 Ga at 2.02 Å, and one As atom has moved 0.8 Å away from it. At a charge of 0, with two unpaired electrons and 60% of the atoms' spin on one C and one As, it has 1 As at 1.84 Å, 1 Al at 1.94 Å and 1 Ga at 1.95 Å, and one As atom has moved 0.8 Å away from it. At a charge of −1, with one unpaired electron and 57% of the atoms' spin on one C, it has 1 As at 1.90 Å, 1 Ga at 1.92 Å and 1 Al at 1.93 Å, and one As atom has moved 0.9 Å away from it. At a charge of −2, it has 2 Ga at 1.96 to 1.99 Å, 1 As at 1.98 Å and 1 Al at 1.99 Å, and one As atom has moved 1.4 Å away from it.", "At a charge of +2 it can rearrange, but the best such structure that was found misses being stable by 0.03 eV where it comes nearest: it has 2 As at 1.89 Å and 1 Ga at 1.91 Å, and one Ga atom has moved 0.9 Å away from it.", "The defect's own relaxation in DD-RSH-CAM gained 0.02 eV at +4, 0.06 eV at +3, 0.01 eV at +2, 0.01 eV at +1, 0.01 eV at 0, 0.01 eV at −1 and 0.02 eV at −2.", "At a charge of −1 the defect can capture a hole from the valence-band top, which frees 1.05 eV. The atoms then move, by 3.7 amu^½ Å in mass-weighted distance, and give 0.37 eV to phonons, so the emission peaks at 0.68 eV. Of that relaxation, 0.02 eV is the correction for the cell's size, mostly for the ions' polarisation beyond it. The motion and its forces are only those within the cell. By the forces that set off that motion, the phonons' mean energy is 38 meV, and so the Huang–Rhys factor is 9.6. That makes the band 0.28 eV wide at half its height in the cold, and 0.35 eV at 300 K. The two states' parabolas cross 0.32 eV up, which is the classical barrier to capture without light. Any error in DD-RSH-CAM's gap passes into these energies. Stiff modes rule the phonons' mean energy, so the Huang–Rhys factor is a lower bound. This hybrid's light, as it's calculated here, wasn't checked against measurement.", "That near the conduction-band bottom, and at so high a charge, (−1/−2) may not lie in the gap at all, given the error of the correction for the cell's size.", "The search can miss holes that are trapped on separate anions, and the hybrid was given a further start for them only where its notes say so, on one choice of atoms. So a state with several holes may lie lower than any here, by some tenths of an eV or more, which would move or add levels on the valence band's side."]}, "run_times": ["HSE06 single point, with a search for lower states, in our DFT code, 2 runs (64 to 65 atoms): 872 to 1,022 s each on 8 vCPUs (Intel Xeon).", "HSE06 relaxation, with a search for lower states, in our DFT code, 10 runs (64 to 65 atoms): 283 to 3,388 s each on 8 vCPUs (AMD EPYC, Intel Xeon).", "HSE06 band edges of the host in our DFT code, 2 runs (16 atoms): 48 to 56 s each on 16 vCPUs (Intel Xeon).", "HSE06 relaxation of the host's own cell in our DFT code (16 atoms): 37 s on 16 vCPUs (Intel Xeon).", "DD-RSH-CAM single point, with a search for lower states, in our DFT code, 2 runs (64 to 65 atoms): 904 to 1,411 s each on 8 vCPUs (Intel Xeon).", "DD-RSH-CAM relaxation, with a search for lower states, in our DFT code, 10 runs (64 to 65 atoms): 533 to 2,059 s each on 8 vCPUs (AMD EPYC, Intel Xeon).", "DD-RSH-CAM band edges of the host in our DFT code, 2 runs (16 atoms): 64 to 87 s each on 16 vCPUs (AMD EPYC, Intel Xeon).", "DD-RSH-CAM relaxation of the host's own cell in our DFT code (16 atoms): 61 s on 8 vCPUs (AMD EPYC).", "HSE06 single point of a reference in our DFT code (4 atoms): 16 s on 8 vCPUs (AMD EPYC).", "r²SCAN single point, with a search for lower states, in our DFT code, 4 runs (64 to 65 atoms): 105 to 244 s each on 8 vCPUs (Intel Xeon).", "r²SCAN single point of a reference in our DFT code (4 atoms): 4 s on 8 vCPUs (AMD EPYC)."]}